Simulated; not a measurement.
{"formula": "SrAu3Ga4", "space_group": "P4/mmm", "property": "electric field gradients and quadrupole couplings", "method": {"name": "r²SCAN", "program": "dft", "known_error": "These runs use's own PAW data, which differ from the ground state's."}, "notes": ["The gradients are for atoms at rest. Vzz is the tensor's principal value of largest size. A coupling is the size of eQVzz/h, for the isotope's tabulated quadrupole moment Q (Stone, IAEA, INDC(NDS)-0833, 2021). A site's number counts its element's sites in the structure's order.", "Spin–orbit coupling is left out, which can move the gradients at and beside Au. In our tests it moved some heavy elements' by next to nothing, and Bi's in Bi₂Se₃ by over half."], "caution": "Some of these results are doubtful; see the notes after them.", "structure": {"cell": {"a": 4.391, "c": 8.569}, "sites": [["Sr", "1a", 0, 0, 0], ["Au", "1b", 0, 0, 0.5], ["Au", "2h", 0.5, 0.5, 0.1623], ["Ga", "4i", 0, 0.5, 0.3289]], "relaxed_in": "r²SCAN", "starting_structure": "a calculated one from the Materials Project"}, "values": {"sites": {"Sr": {"Vzz_1e21_V_per_m2": 4.91, "asymmetry": 0.0, "isotope": "87Sr", "quadrupole_coupling_size_MHz": 36.2, "highest_NQR_line_MHz": 6.04}, "Au1": {"Vzz_1e21_V_per_m2": 10.6, "asymmetry": 0.0, "Vzz_axis": "along c", "isotope": "197Au", "quadrupole_coupling_size_MHz": 140, "highest_NQR_line_MHz": 70.0}, "Au2": {"Vzz_1e21_V_per_m2": -12.8, "asymmetry": 0.0, "Vzz_axis": "along c (towards a neighbouring Au)", "isotope": "197Au", "quadrupole_coupling_size_MHz": 169, "highest_NQR_line_MHz": 84.5}, "Ga": {"Vzz_1e21_V_per_m2": -2.27, "asymmetry": 0.73, "isotope": "69Ga", "quadrupole_coupling_size_MHz": 9.39, "highest_NQR_line_MHz": 5.1}}}, "ground_state": {"method": "r²SCAN", "program": "dft", "energy_above_hull_meV_per_atom": 2, "magnetic_order": "none"}, "notes_on_the_results": {"notes": ["At Au1, a coarser mesh of k-points changes the gradient by 8%.", "By Löwdin's projections in the DFT code, Au1's d orbitals hold 9.49 electrons, and dxy + dx²−y² − (dxz + dyz)/2 − dz² is −0.04, with z along the axis of Vzz; Au2's d orbitals hold 9.59 electrons, and dxy + dx²−y² − (dxz + dyz)/2 − dz² is −0.03, with z along the axis of Vzz. These counts move charge from anions to cations, so they compare only between sites with like neighbours, and to about 0.03 electron. A positive imbalance makes Vzz more positive, but uneven p orbitals, which aren't counted, often outweigh it.", "The gradient at Au1 and Au2 is less sure than the known error says. Those of linear gold(I) were 11 to 38% too small, and those of square-planar gold(III) up to 1.9 mm/s off, most of all where the measured one is near zero.", "At Sr and Ga, a coarser mesh of k-points may change the gradient by up to a quarter, or by 0.04 × 10²¹ V/m² where it is small."]}, "run_times": {"this_property": ["r²SCAN single point with electric field gradients (8 atoms, 2,366 k-points): 72 s on 4 vCPUs (Intel Xeon).", "r²SCAN single point with electric field gradients on a coarser k-mesh as a check (8 atoms, 1,152 k-points): 36 s on 4 vCPUs (Intel Xeon).", "r²SCAN single point (8 atoms, 512 k-points): 20 s on 4 vCPUs (AMD EPYC).", "Together these used 8.5 vCPU-minutes."]}}